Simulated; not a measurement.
{"formula": "ScRuRhGe", "space_group": "F-43m", "property": "plasma frequency and Fermi velocity", "method": {"name": "r²SCAN", "program": "The DFT code and BoltzTraP2 26.3.1", "known_error": "In our tests on 28 metals, its plasma frequencies missed the measured ones by 13% in the median and were mostly too high, most of all in the magnets Fe and FeSn, at 1.7 and 2.6 times the measured."}, "notes": ["BoltzTraP2 interpolated the bands from 286 irreducible k-points. The sums over the Fermi surface are at 300 K, without spin–orbit coupling. The plasma frequency is Drude's, unscreened. All electrons are taken to have one mean free path λ, which isn't calculated. Correlations that make electrons heavier are left out."], "values": {"plasma_frequency_eV": 1.81, "rms_fermi_velocity_1e5_m_per_s": 4.02, "resistivity_times_mean_free_path_1e-16_ohm_m2": 71.8}, "structure": {"cell": {"a": 6.161}, "sites": [["Sc", "4a", 0, 0, 0], ["Ru", "4c", 0.25, 0.25, 0.25], ["Rh", "4d", 0.75, 0.75, 0.75], ["Ge", "4b", 0.5, 0.5, 0.5]], "relaxed_in": "r²SCAN", "starting_structure": "a calculated one from the Alexandria database"}, "ground_state": {"method": "r²SCAN", "program": "dft", "energy_above_hull_meV_per_atom": 0, "magnetic_order": "none"}, "notes_on_the_results": {"notes": ["On their own k-mesh, these sums have 0.11 states per eV and atom at the Fermi level."]}, "run_times": {"this_property": ["r²SCAN single point with band energies, 5 runs (4 atoms, 9×9×9 k-mesh): from 7 s (bands at 56 k-points) to 12 s (bands at 320 k-points) on 4 vCPUs (AMD EPYC), summing to 49 s.", "BoltzTraP2, band interpolation and Boltzmann transport, 3 runs (4 atoms, 5 bands): from 9 s (56 irreducible k-points) to 11 s (120 irreducible k-points) on 4 vCPUs (Intel Xeon), summing to 29 s.", "Together these used 5.2 vCPU-minutes."]}}